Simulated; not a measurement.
{"formula": "K2EuGeSe5", "space_group": "P2_1/c", "property": "the gap in a hybrid made for molecules, with unscreened exchange at long range", "method": {"name": "a long-range corrected hybrid, starting from the crystal as relaxed in r²SCAN+rVV10", "program": "our DFT code", "settings": {"hybrid": "LC-wPBE"}, "run_in": "LC-ωPBE", "as_run": ["Our DFT code calculated the crystal as relaxed in r²SCAN+rVV10, with no atom moved and in its magnetic order, in LC-ωPBE, which has no exact exchange at short range and 100% at long range, on PBE."], "in_general": "CAM-B3LYP (Yanai et al., 2004) and LC-ωPBE (Vydrov and Scuseria, 2006) lack a crystal's screening. Spin–orbit coupling and zero-point motion are left out. Allowing for those, in our tests CAM-B3LYP's gaps were 1 to 3 eV too wide in semiconductors and main-group oxides, and LC-ωPBE's 4 to 5, reaching 5 and 7 with partly filled d shells. CAM-B3LYP was within about 1 eV in alkali halides and alkaline-earth fluorides. Our DFT code gives the levels and the moments. Our own scripts find the band edges, taking levels between the k-mesh's points from a like hybrid of shorter range.", "caveats": ["With divalent europium a hybrid's gap can depend on the code. In HSE06, on the same structures of 18 such crystals, VASP's gap was 6 to about 75% narrower than that of our DFT code, with a median of 13%. The difference was mostly about 0.2 eV, so it matters most in narrow gaps. Our DFT code is probably nearer to HSE06's own result, since its all-electron and PAW gaps agreed within 3% in three such crystals, though no independent code has confirmed that."]}, "notes": ["Our DFT code calculated the crystal as relaxed in r²SCAN+rVV10, with no atom moved and in its magnetic order, in LC-ωPBE, which has no exact exchange at short range and 100% at long range, on PBE."], "values": {"band_gap_by_LC-ωPBE_in_eV": 6.61}, "structure": {"cell": {"a": 11.747, "b": 9.885, "c": 8.801, "beta": 90.51}, "sites": [["K", "4e", 0.0417, 0.2042, 0.0223], ["K", "4e", 0.1985, 0.5496, 0.8705], ["Eu", "4e", 0.4844, 0.2283, 0.1029], ["Ge", "4e", 0.2525, 0.0175, 0.7985], ["Se", "4e", 0.0687, 0.5123, 0.1979], ["Se", "4e", 0.2531, 0.6425, 0.5037], ["Se", "4e", 0.2894, 0.2425, 0.8662], ["Se", "4e", 0.4066, 0.537, 0.1355], ["Se", "4e", 0.4181, 0.5649, 0.67]], "relaxed_in": "r²SCAN+rVV10", "starting_structure": "a measured one from the Crystallography Open Database"}, "notes_on_the_results": {"notes": ["Band gap (LC-ωPBE): 6.61 eV, indirect, from the zone-boundary point k = (0, 0.5, 0) to a point near k = (0.18, 0, 0.29). Both edges belong to the majority spin. The least direct gap within one spin is 6.62 eV, at a point near k = (0.18, 0, 0.29). r²SCAN+rVV10's own gap is 0.28 eV, and direct. Here k is in the reciprocal axes of the conventional cell. With divalent europium this gap depends on the code: VASP's is usually narrower than our DFT code's.", "Moments in LC-ωPBE: Eu 6.90 (6.82 before) μB, with a net moment of 7.00 μB per formula unit."]}, "run_times": {"this_calculation": ["Our DFT code, LC-ωPBE single point (36 atoms, 4 k-points, spin-polarised): 12 min on 32 vCPUs (AMD EPYC).", "Our DFT code, double-range-separated hybrid single point with band energies (36 atoms, 4 k-points, bands at 7 k-points, spin-polarised): 13 min on 32 vCPUs (AMD EPYC).", "Together these used 13 vCPU-hours."]}}